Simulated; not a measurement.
{"formula": "La2MnIr3Si4", "space_group": "P-4m2", "property": "altermagnetism and spin splitting", "method": {"name": "r²SCAN", "program": "dft", "known_error": "Its classing of a given order agreed with a second analysis for all 137 antiferromagnets in our tests, so it is as sure as the calculated order and structure."}, "notes": ["In the calculated order, spins are opposed in half of the Mn–Mn pairs at 4.19 Å and in all at 5.93 Å. The real crystal's pattern can be another.", "The values leave out spin–orbit coupling.", "The remaining notes are on the crystal's structure and ground state.", "r²SCAN can give a metal moments that are too large, or that the real one lacks, and can choose the wrong order."], "structure": {"cell": {"a": 4.193, "c": 10.144}, "sites": [["La", "2g", 0, 0.5, 0.256], ["Mn", "1a", 0, 0, 0], ["Ir", "1b", 0.5, 0.5, 0], ["Ir", "2g", 0, 0.5, 0.622], ["Si", "1c", 0.5, 0.5, 0.5], ["Si", "1d", 0, 0, 0.5], ["Si", "2g", 0, 0.5, 0.8657]], "relaxed_in": "r²SCAN", "starting_structure": "a calculated one from the Alexandria database"}, "values": {"is_altermagnet": false, "largest_spin_moment_within_a_sphere_μB": 3.4}, "ground_state": {"method": "r²SCAN", "program": "dft", "energy_above_hull_meV_per_atom": 50, "magnetic_order": "antiferromagnetic"}, "notes_on_the_results": {"notes": ["It isn't an altermagnet, since a translation takes one spin's atoms to the other's, which makes the two spins' bands the same at every k-point. None of the orders that were searched is one."]}}